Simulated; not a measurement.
{"formula": "HfMn4In", "space_group": "F-43m", "property": "electric field gradients and quadrupole couplings", "method": {"name": "r²SCAN", "program": "dft", "known_error": "In our tests on 74 crystals, none a known magnet or with a U, 83 quadrupole couplings lay typically 10% from the measured ones, but small ones can be far off, and in four salts with nearly degenerate d orbitals Fe's Mössbauer splittings were mostly 1.6 to 3 times too large."}, "notes": ["The gradients are for atoms at rest. Vzz is the tensor's principal value of largest size. A coupling is the size of eQVzz/h, for the isotope's tabulated quadrupole moment Q (Stone, IAEA, INDC(NDS)-0833, 2021).", "Spin–orbit coupling is left out, which can move the gradients at and beside Hf and In. In our tests it moved some heavy elements' by next to nothing, and Bi's in Bi₂Se₃ by over half.", "The gradients are those of the magnetic state, whose order, uneven filling of the orbitals or slight distortion can give a site a gradient or an asymmetry that the structure's symmetry forbids. Where it makes a site's atoms differ, the largest is given. An NQR line leaves out the hyperfine field of that order, which would split it.", "The remaining notes are on the crystal's structure and ground state.", "r²SCAN can give a metal moments that are too large, or that the real one lacks, and can choose the wrong order.", "r²SCAN's large moments on Mn made several metals' volumes over 5% too large in our tests."], "caution": "Some of these results are doubtful; see the notes after them.", "values": {"sites": {"Hf": {"Vzz_1e21_V_per_m2": -6.3, "asymmetry": 0.0, "isotope": "177Hf", "quadrupole_coupling_size_MHz": 513, "highest_NQR_line_MHz": 110}, "Mn": {"Vzz_1e21_V_per_m2": -4.57, "asymmetry": 0.61, "Vzz_axis": "at 38° to its shortest bond (to Mn)", "isotope": "55Mn", "quadrupole_coupling_size_MHz": 36.4, "highest_NQR_line_MHz": 10.3}, "In": {"Vzz_1e21_V_per_m2": -1.15, "asymmetry": 0.0, "isotope": "115In", "quadrupole_coupling_size_MHz": 21.5, "highest_NQR_line_MHz": 3.58}}}, "structure": {"cell": {"a": 7.279}, "sites": [["Hf", "4a", 0, 0, 0], ["Mn", "16e", 0.6245, 0.6245, 0.6245], ["In", "4c", 0.25, 0.25, 0.25]], "relaxed_in": "r²SCAN", "starting_structure": "a guess, made by putting other elements into a known structure and scaling its cell"}, "ground_state": {"method": "r²SCAN", "program": "dft", "energy_above_hull_meV_per_atom": 29, "magnetic_order": "antiferromagnetic"}, "notes_on_the_results": {"notes": ["By Löwdin's projections, Mn's d orbitals hold 5.72 electrons, and dxy + dx²−y² − (dxz + dyz)/2 − dz² is −0.06, with z along the axis of Vzz. These counts move charge from anions to cations, so they compare only between sites with like neighbours, and to about 0.03 electron. A positive imbalance makes Vzz more positive, but uneven p orbitals, which aren't counted, often outweigh it.", "At Hf and In, a coarser mesh of k-points may change the gradient by up to a quarter, or by 0.04 × 10²¹ V/m² where it is small.", "The remaining notes are on the crystal's structure and ground state.", "In its magnetic order, a distortion strains the crystal by up to 0.6% and shifts atoms by up to 0.03 Å, which is averaged out in the structure that is given."]}, "run_times": {"this_property": ["r²SCAN single point with electric field gradients, 2 runs (12 atoms, spin-polarised): 33 s (490 k-points) and 60 s (972 k-points) on 16 vCPUs (AMD EPYC).", "r²SCAN single point (12 atoms, 490 k-points, spin-polarised): 42 s on 16 vCPUs (AMD EPYC).", "Together these used 36 vCPU-minutes."]}}